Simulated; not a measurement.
{"formula": "V2RhPd2", "space_group": "I4/mmm", "property": "orbital make-up of the electronic states", "method": {"name": "r²SCAN, with Löwdin's projections of the states", "program": "our DFT code", "known_error": "In our tests on 61 crystals, our DFT code and VASP agreed within 0.05 eV on a centre and 1 point on a share nine times in ten, but another choice of orbitals often changes a share by 10 to 60% of itself, and typically moves a centre by 0.1 eV, or by 0.3 for an early metal's d and 0.7 for a metal's p."}, "notes": ["Our DFT code projects the states on free atoms' orbitals, made orthogonal by Löwdin's method, and our own script averages over energy, so counts and shares are approximate.", "A shell's centre is the mean energy of the middle 80% of its filled states, over all its element's atoms, and its marks are the means around their 10% and 90% points. Its count includes its share of the bonds, so a formally empty shell has one too.", "Energies are from the Fermi level, and states are counted down to −12 eV, or −17 for V 3d. A shell may have gaps between its marks, so its centre is a mean and needn't be a level. Weight in a distant band can pull a mark far out, and the centre too.", "Densities of states are of both spins, and are converged to about 5%, except beside narrow peaks and in dips. Those at the Fermi level are averaged over about 0.1 eV, so beside a steep edge they take in its tail.", "The rest of the states lies in shells that aren't named, such as most elements' outer s, or in no orbital, as between the atoms. Most metals' empty p shells aren't projected on, so their neighbours' counts and shares take in part of that weight."], "caution": "The crystal's structure or ground state is in some doubt; see the notes after the results.", "structure": {"cell": {"a": 2.722, "c": 18.93}, "sites": [["V", "4e", 0, 0, 0.405], ["Rh", "2a", 0, 0, 0], ["Pd", "4e", 0, 0, 0.1945]], "relaxed_in": "r²SCAN", "starting_structure": "a calculated one from the Alexandria database"}, "values": {"filled_shells": {"V 3d": {"electrons_per_atom": 3.8, "centre_eV": -1.83, "lower_mark_eV": -4.5, "upper_mark_eV": -0.3}, "Rh 4d": {"electrons_per_atom": 8.2, "centre_eV": -3.29, "lower_mark_eV": -5.0, "upper_mark_eV": -1.3}, "Pd 4d": {"electrons_per_atom": 9.3, "centre_eV": -3.26, "lower_mark_eV": -5.0, "upper_mark_eV": -1.3}}, "states_at_the_fermi_level_per_eV_per_atom": 0.56, "mean_states_per_eV_per_atom_in_ranges_from_the_fermi_level": {"−1.5 to 0 eV": 1.07, "−0.3 to 0 eV": 0.8, "0 to 0.3 eV": 0.59, "0 to 1.5 eV": 0.87}, "shares_at_the_fermi_level_percent": {"V 3d": 61, "Pd 4d": 17, "Rh 4d": 7, "the rest": 15}, "states_at_the_fermi_level_per_eV_per_atom_of_its_element": {"V 3d": 0.85, "Rh 4d": 0.19, "Pd 4d": 0.24}}, "ground_state": {"method": "r²SCAN", "program": "our DFT code", "energy_above_hull_meV_per_atom": 24, "magnetic_order": "antiferromagnetic"}, "notes_on_the_results": {"notes": ["Within 1.5 eV of the Fermi level the density of states, per eV and atom and averaged over about 0.1 eV, is highest (1.45) at the upper end of that range. Within 1.5 eV of the Fermi level it is lowest (0.56) at the Fermi level.", "The remaining notes are on the crystal's structure and ground state.", "Only some starts reach its moments, and DFT often gives such a metal moments that the real one lacks, so this one's may not be real."]}, "run_times": {"this_property": ["Our DFT code, r²SCAN single point with density of states (10 atoms, 900 k-points, 17×17×17 k-mesh for the density of states, spin-polarised): 69 s on 16 vCPUs (AMD EPYC)."]}}